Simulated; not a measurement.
{"formula": "RhZn13", "space_group": "C2/m", "property": "optical response and colour of a metal", "method": {"name": "r²SCAN", "program": "dft", "known_error": "In our tests on 21 metals, its reflectance near 633 nm missed the measured one by 4 percentage points in the median, but by 19 to 28 in copper, TiN and AuAl₂, and in an earlier test by 38 in VN."}, "notes": ["The spectrum is that of independent particles, without local fields or spin–orbit coupling. The free electrons' damping isn't calculated, but taken as 0.1 eV. The transitions between bands are smeared by 0.1 eV, and their lifetimes, which would smooth peaks and dips, are left out.", "A reflectance is a flat surface's at normal incidence, and the colour is that of its mirror reflection in daylight. They and ε are means over polarisations. The film is free-standing and has that mean ε, and the sunlight is AM1.5G. The sphere is far smaller than the wavelength, and a value for a range is a mean over photon energy.", "The lowest plasmon is taken as the first energy at which ε₁ rises through zero with an ε₂ under 2, or under 5 if that zero is sharp. The strongest peak of energy loss can lie far higher. Over 8 eV ε₁ often grazes zero, so the plasmon can be many eV wide, and another zero could have counted. Its energy hasn't been tested against measurement."], "structure": {"cell": {"a": 10.762, "b": 7.434, "c": 5.082, "beta": 101.08}, "sites": [["Rh", "2a", 0, 0, 0], ["Zn", "2c", 0, 0, 0.5], ["Zn", "4i", 0.2229, 0, 0.8637], ["Zn", "4i", 0.388, 0, 0.5697], ["Zn", "8j", 0.0799, 0.3042, 0.8237], ["Zn", "8j", 0.1798, 0.1815, 0.3022]], "relaxed_in": "r²SCAN", "starting_structure": "a calculated one from the Materials Project"}, "values": {"unscreened_plasma_energy_of_free_electrons_eV": 5.69, "least_unscreened_plasma_energy_over_polarisations_eV": 5.54, "polarisation_of_plasmon_and_onset": "none, as they are those of the mean ε", "lowest_plasmon_eV": 13.49, "interband_onset_eV": null, "reflectance_percent": {"450 nm": 69, "550 nm": 68, "633 nm": 66, "650 nm": 66}, "permittivity_at_633_nm": {"ε1": -5.3, "ε2": 39}, "interband_ε2": {"0.5 eV": 67, "0.75 eV": 40, "1 eV": 34, "1.25 eV": 36, "1.5 eV": 41, "2 eV": 38, "3 eV": 20, "5 eV": 4.7}, "plasmonic_quality_−ε1/ε2_at_633_nm": 0.14, "colour_CIELAB": {"L*": 86, "a*": 0, "b*": -1, "C*": 1}, "sunlight_absorbed_by_an_opaque_piece_percent": 32, "daylight_through_a_10_nm_film_percent": 11, "width_of_hyperbolic_range_eV": 0.0, "absorption_of_a_small_sphere_in_water_um2_per_um3": {"400 to 700 nm": 8.5, "700 to 1350 nm": 3.6}, "mean_interband_ε2_from_800_to_2500_nm": 40}, "ground_state": {"method": "r²SCAN", "program": "dft", "energy_above_hull_meV_per_atom": 0, "magnetic_order": "none"}, "notes_on_the_results": {"notes": ["The free electrons' plasma energy is 5.69 eV (5.9 perpendicular to the ab plane, 5.7 along b and 5.5 along a). The mean ε₁ first rises through zero at 1.17 eV, but with an ε₂ of 36 that is too damped to count as a plasmon. The lowest zero that is sharp, or has little loss, is the plasmon at 13.49 eV.", "The mean ε₂ of the transitions between bands is already over 1 at 0.3 eV, the lowest energy that is looked at, so no onset is given. A clear window, in which it stays under 1 just above the plasmon, is looked for only where the plasmon lies under 5 eV.", "At 633 nm, by axis, ε is −13 + 35i nearly perpendicular to the ab plane, −4.0 + 39i along b and 1.0 + 43i at 5° from a. Depending on the polarisation, the reflectance runs from 65 to 69%, a contrast of 4 points.", "The absorption of a small sphere of it in water has no strong, clear peak between 0.5 and 5 eV, but rises to 73 μm² per μm³ by 5 eV. The sphere's plasmon needs ε₁ near −3.5 and a small ε₂.", "From 1.37 eV to 1.98 eV, ε₁ is negative for one polarisation and positive for another, and that is the widest of several such stretches. But to count as hyperbolic it has to be larger in size than ε₂ in both, and no such range is 0.05 eV wide. Within that stretch it comes nearest at 1.76 eV, where ε is −12 + 39i at 4° from c and 9.5 + 38i nearly perpendicular to the bc plane."]}, "run_times": {"this_property": ["r²SCAN single point with independent-particle optics (14 atoms, 320 k-points, 67 empty bands): 43 min on 16 vCPUs (AMD EPYC)."]}}